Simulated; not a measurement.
{"formula": "W3MoS8", "space_group": "P-6m2", "property": "band gap", "method": {"name": "HSE06, without phonons or spin–orbit coupling, but for the values that name the coupling", "program": "dft", "known_error": "In our tests on 150 semiconductors to which it gave 1 to 4 eV, HSE06 missed the measured gap by 0.3 eV on average, and was up to about 1 eV too narrow in ionic ones."}, "notes": ["The change that spin–orbit coupling makes to the gap is from HSE06 made self-consistent with it."], "values": {"band_gap_eV": 1.31, "gap_type": "indirect", "valence_top_at": "Γ", "conduction_bottom_at": "K", "least_direct_gap_eV": 1.87, "least_direct_gap_at": "K", "band_gap_with_spin_orbit_eV": 1.28, "least_direct_gap_with_spin_orbit_eV": 1.65}, "measured": ["Measured on Mo0.25W0.75S2 (alloy, P63/mmc): band gap 2.27 eV (1 layer, 300 K, scanning tunnelling spectroscopy).", "Measured on Mo0.25W0.75S2 (alloy, P63/mmc): optical gap 1.9 eV (1 layer, reflectance contrast at room temperature)."], "structure": {"cell": {"a": 3.171, "c": 24.954}, "sites": [["W", "1a", 0, 0, 0], ["W", "2h", "1/3", "2/3", 0.2503], ["Mo", "1b", 0, 0, 0.5], ["S", "2g", 0, 0, 0.1876], ["S", "2g", 0, 0, 0.3129], ["S", "2h", "1/3", "2/3", 0.0626], ["S", "2h", "1/3", "2/3", 0.4376]], "relaxed_in": "r²SCAN+rVV10", "starting_structure": "a calculated one from the Alexandria database"}, "ground_state": {"method": "r²SCAN+rVV10", "program": "dft", "energy_above_hull_meV_per_atom": 0, "band_gap_eV": 0.95, "band_gap_with_spin_orbit_eV": 0.93, "magnetic_order": "none"}, "notes_on_the_results": {"notes": ["The remaining notes are on the crystal's structure and ground state.", "The crystal's relaxation began in space group P3m1 with 12 atoms in the primitive cell, and ended within 0.03 Å of the higher symmetry of space group P-6m2."]}, "run_times": {"this_property": ["HSE06 single point with band energies (12 atoms, 162 k-points, bands at 1 k-point): 53 s on 16 vCPUs (AMD EPYC).", "HSE06 single point (12 atoms, 162 k-points): 70 s on 16 vCPUs (AMD EPYC).", "HSE06 single point (12 atoms, 27 k-points): 8 s on 16 vCPUs (AMD EPYC).", "HSE06+SOC single point (12 atoms, 27 k-points): 67 s on 16 vCPUs (AMD EPYC).", "Together these used 53 vCPU-minutes."]}}